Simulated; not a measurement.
{"material": "P-3m1 Sb₂Te(0001) on P6₃/mmc La(0001)", "family": "joints between two conductors", "design": {"substrate": "La", "film": "Sb2Te", "fit": 1}, "method": "One abrupt interface between two stoichiometric slabs in vacuum, at 0 K, with the film strained to the substrate. Indices are on the axes of each space group's standard setting. Each crystal was relaxed beforehand in r²SCAN+rVV10 in VASP. The learned potential PET-MAD ranked its faces and endings, and with D3 chose the arrangement, and but for magnetic metals and some other magnets set the film's thinning and inner displacements and each slab's far face, which DFT holds as they are. r²SCAN+rVV10 in our DFT code (PAW, 480 eV, dipole correction) relaxed up to 6 Å on each side of the interface, and the same atoms of each slab alone, for up to three pairs of endings. The values are those of the pair with the highest work of separation less the cost of its two cuts, which is the potential's less what the bare slabs gain in DFT.", "check_against_measurements": {"summary": "The works were compared with published values for 30 pairs. The 6 pairs of solid elements, whose values rest on estimated surface energies, were 0.27 J/m² off (root mean square), but the 24 of a metal on a carbide, nitride or boride, mostly measured as liquid drops and then raised by 28% (the median by which the solid metals' calculated surface energies exceed their liquids' measured surface tensions), were 1.3 J/m² too high on average, and their differences hardly beat predicting none (1.15 against 1.26 J/m²). The work functions of 41 faces, nearly all of elements, were 0.31 eV off, and 0.11 eV too low on average. Works between other compounds, and the distance, are unchecked. About a fifth of the library was added after this comparison: most of its magnets, ordered alloys and semimetals, every crystal of over 24 atoms, and those with Pr, Nd or a noble gas.", "properties": {"work of separation": {"bar": "missed, with an error in a change of 1.18 J/m², against a bar of 0.45 and 1.44 for predicting no change", "least_change_taken_as_resolved": "1.45 J/m²"}, "contact potential": {"bar": "missed, with an error in a change of 0.41 eV, against a bar of 0.30 and 0.82 for predicting no change", "least_change_taken_as_resolved": "0.45 eV"}}}, "warnings": ["Nothing tests how far the two crystals would react in time, or whether this interface could be grown. Other faces, endings or oxygen contents can give very different values."], "caution": "Some of these results are doubtful; see the notes after them.", "substrate": {"formula": "La", "space_group": "P6_3/mmc", "lattice_lengths_A": [3.75, 3.75, 11.956], "face": "(0001)", "cells_in_the_ending": 1, "outer_planes_before_relaxing": "La, La at 3.0 Å", "bare_work_function_eV": 3.42}, "film": {"formula": "Sb2Te", "space_group": "P-3m1", "lattice_lengths_A": [4.316, 4.316, 17.768], "face": "(0001)", "cells_in_the_ending": 1, "outer_planes_before_relaxing": "Te, Sb at 1.7 Å", "on_the_relaxed_bare_face": "each element's outermost atom lies at a depth of 0.0 Å for Te and 1.7 Å for Sb", "note": "The lattice lengths are the unstrained crystal's, and the bare levels the strained film's.", "bare_work_function_eV": 4.45}, "fit": "3 cells of Sb₂Te(0001) on 4 of La(0001), with [01-10] along [11-20], in 48.7 Å² and 43 atoms; the film is strained by +0.3% and +0.3% in the plane and −0.3% along its normal", "values": {"work_of_separation_J_per_m2": 1.88, "shortest_distance_across_A": 3.02, "contact_potential_eV": 1.02}, "standard_errors": {}, "definitions": {"work_of_separation_J_per_m2": "The energy to part the interface into two relaxed slabs, with the film still strained.", "shortest_distance_across_A": "The shortest distance between an atom of the substrate and one of the film.", "contact_potential_eV": "The film's work function less the substrate's, on the bare faces that join."}, "search": ["the learned potential PET-MAD, with D3's dispersion, relaxed 32 placings of 2 pairs of endings, and has a work of separation of 1.98 J/m² for this one", "La ends, before relaxing and in one cell of its face, in La, La at 3.0 Å", "Sb₂Te ends, before relaxing and in one cell of its face, in Te, Sb at 1.7 Å"], "other_endings": ["in the same DFT with Sb₂Te ending in Sb, Sb at 1.5 Å, which ranks 0.48 J/m² behind: contact potential +0.97 eV and work of separation 1.41 J/m², with a bare work function of 4.40 eV for Sb₂Te and Sb–La nearest across (its joined cell's furthest atom, of La, moved 1.40 Å; less sure, for a rearranged joined cell, a rearranged bare slab and a slab that may have changed form)"], "bonding": "shortest distance across 3.02 Å (Te–La, the film's atom first); contacts within 1.17 times their covalent radii and 0.7 Å of both atoms' shortest: Te–La 20.5 per nm² at 3.02–3.45 Å", "structure": {"cell_A": [[7.501, 0.0, 0.0], [-3.75, 6.496, 0.0], [0.0, 0.0, 40.32]], "symbols": "La La La La La La La La La La La La La La La La Sb Sb Sb Sb Te Sb Te Sb Te Sb Sb Sb Sb Te Sb Te Sb Te Sb Sb Sb Sb Te Sb Te Sb Te", "substrate_atoms": 16, "positions_from_the_learned_potential_A": [[0.0, 2.16, 6.65], [-3.74, 6.48, 9.42], [0.01, 1.89, 12.36], [5.59, 0.72, 16.02], [-1.87, 5.41, 6.65], [-1.86, 3.24, 9.42], [-2.0, 5.5, 12.3], [3.96, 4.08, 15.76], [3.75, 2.16, 6.65], [0.01, 6.48, 9.42], [3.76, 2.04, 12.9], [1.74, 1.0, 15.82], [1.88, 5.41, 6.65], [1.89, 3.24, 9.42], [2.19, 5.48, 12.31], [0.1, 4.37, 14.01], [-1.34, 5.99, 33.67], [4.92, 3.83, 32.17], [3.67, 5.99, 29.87], [-1.34, 5.99, 28.36], [4.91, 3.82, 25.81], [3.66, 5.99, 24.13], [-1.33, 5.94, 22.26], [5.14, 3.92, 20.4], [3.83, 6.09, 18.24], [6.16, 1.66, 33.67], [1.17, 5.99, 32.17], [3.67, 1.66, 29.87], [6.16, 1.66, 28.36], [1.16, 5.99, 25.81], [3.66, 1.66, 24.13], [6.17, 1.67, 22.09], [0.31, 4.53, 19.47], [3.62, 1.92, 18.24], [2.41, 3.82, 33.67], [1.17, 1.66, 32.17], [-0.08, 3.83, 29.87], [2.41, 3.82, 28.36], [1.16, 1.66, 25.81], [-0.09, 3.82, 24.13], [2.35, 3.81, 22.25], [1.18, 1.91, 20.34], [-0.34, 3.48, 16.86]], "relaxed_positions_A": [[0.0, 2.16, 6.65], [-3.74, 6.48, 9.42], [0.11, 1.87, 12.41], [5.61, 0.8, 16.17], [-1.87, 5.41, 6.65], [-1.86, 3.24, 9.42], [-1.99, 5.48, 12.37], [3.99, 4.06, 15.84], [3.75, 2.16, 6.65], [0.01, 6.48, 9.42], [3.86, 2.01, 12.9], [1.72, 1.01, 15.87], [1.88, 5.41, 6.65], [1.89, 3.24, 9.42], [2.25, 5.49, 12.46], [0.11, 4.34, 14.04], [-1.42, 5.92, 33.8], [4.83, 3.75, 32.3], [3.59, 5.92, 30.0], [-1.42, 5.92, 28.49], [4.83, 3.75, 25.95], [3.58, 5.92, 24.26], [-1.41, 5.9, 22.39], [5.08, 3.9, 20.47], [3.84, 6.05, 18.38], [6.08, 1.59, 33.8], [1.08, 5.92, 32.3], [3.59, 1.59, 30.0], [6.08, 1.59, 28.49], [1.08, 5.92, 25.95], [3.58, 1.58, 24.26], [6.09, 1.59, 22.17], [0.25, 4.5, 19.57], [3.56, 1.92, 18.37], [2.33, 3.75, 33.8], [1.08, 1.59, 32.3], [-0.17, 3.75, 30.0], [2.33, 3.75, 28.49], [1.08, 1.59, 25.95], [-0.17, 3.75, 24.26], [2.31, 3.75, 22.4], [1.1, 1.89, 20.47], [-0.28, 3.54, 16.92]], "largest_force_eV_per_A": 0.049}, "notes_on_the_results": {"warnings": ["Sb₂Te has few states at its Fermi level, which its faces, strain or doping can therefore move, and it's calculated without spin–orbit coupling.", "The joined cell has rearranged, moving an atom of La in La by 2.6 Å and an atom of Sb in Sb₂Te by 1.8 Å, and another search could end elsewhere.", "The crystals have begun to react or mix, and the values include that. These atoms have lost at least half of their shortest bonds to their own crystal, and are bonded to the other: 1 Te of Sb₂Te (from Sb to La).", "Alone, the slab of La has rearranged, moving an atom of La by 2.2 Å. Its bare levels are that slab's, and the work is measured against it.", "In the joined cell, through much of the slab of La, some distances between neighbours have changed by about 0.7 Å beyond any strain, so it may no longer have the structure that is named."]}, "run_times": ["structure search with the learned potential PET-MAD and D3 (43 atoms): 101 s on 16 vCPUs (AMD EPYC).", "r²SCAN+rVV10 relaxation of a slab in our DFT code, 4 runs (27 to 43 atoms): 30 to 469 s each on 16 vCPUs (AMD EPYC, Intel Xeon).", "r²SCAN+rVV10 single point of a slab in our DFT code, 4 runs (27 to 43 atoms): 85 to 398 s each on 16 vCPUs (AMD EPYC, Intel Xeon).", "r²SCAN+rVV10 relaxation of a slab in our DFT code (16 atoms): 344 s on 16 vCPUs (Intel Xeon).", "r²SCAN+rVV10 single point of a slab in our DFT code (16 atoms): 301 s on 16 vCPUs (Intel Xeon)."]}